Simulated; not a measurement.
{"material": "amorphous Si₀.₉Ti₀.₁O₁.₇₁N₀.₁₉ on GaN", "family": "amorphous insulators on GaN and silicon carbide", "design": {"channel": "GaN", "host": "Si", "guest": "Ti", "share": 0.1, "nitrogen": 0.1}, "what": "band alignment of amorphous Si₀.₉Ti₀.₁O₁.₇₁N₀.₁₉ on GaN(0001)", "method": "The line-up is the mean of 10 stacks in r²SCAN, and the insulator's edges are the median of 6 vibrating cells in dielectric-dependent PBE0. All were quenched with the learned potential PET-MAD. The channel's edges are HSE06's, with spin–orbit coupling. The code is our DFT code, but for the channel's lattice and spin–orbit shift and the permittivity, which are VASP's. The interfaces are abrupt, with no interlayer. A stack has a gap if r²SCAN gives it over 0.3 eV at its one k-point. The others are averaged in, and the barriers are unsound if they are the majority. The optical permittivity is from r²SCAN in VASP.", "check_against_measurements": {"summary": "Barriers for holes were compared with 18 photoemission values from three groups, mostly of simple oxides on GaN. A change of insulator within one group's values was 0.63 eV off, against 1.03 eV for predicting no change, but among the metal oxides alone it was hardly better than predicting no change. Barriers for electrons failed the same check (1.6 eV off, no better than no change), and oxynitrides, the interface's own dipole and the other properties are unchecked.", "properties": {"barrier for holes": {"bar": "missed, with an error in a change of 0.63 eV, where 0.5 was allowed and predicting no change gives 1.03", "least_change_taken_as_resolved": "0.65 eV"}}, "failed": {"barrier for electrons": "an error in a change of 1.63 eV, against a bar of 0.50 and 1.60 for predicting no change"}}, "known_limit": "Against 12 measured cases on GaN and SiC, ten of this method's conduction edges were within about 0.8 eV, as often high as low. MgO's was about 3 eV too low, and that of an oxide of Al and Ti 1.5 eV too high. So a change in the barrier for electrons between insulators was no better than predicting none.", "caveats": ["By our own rule, a cell is partly crystallised if its cations' strongest Bragg peak is over half a perfect crystal's. Glassy ones have 0.15 to 0.4 of it, and some lie between.", "The hybrid's gaps of these glasses can miss those of real films by about 2 eV either way. Silica's is 9.9 eV against a measured 8.9 (Afanas'ev and Stesmans, 2000), and MgO's barriers on GaN are 2.3 eV for holes and 0.1 for electrons, against a measured 1.2 and 2.8 (Supardan and colleagues, 2019)."], "against_photoemission": "This very pair wasn't compared. In the check's SiO₂ on GaN, the barrier for holes is within 0.1 eV of the median of 2 series of measurements (whose values span 1.2 eV). Nitrogen moves the valence edge, and this design may miss by another amount.", "percent_of_stacks_with_a_gap": 90.0, "channel_gap_ev": 3.154, "values": {"electron_barrier_ev": 2.966, "hole_barrier_ev": 1.283, "insulator_gap_ev": 7.403, "density_g_cm3": 2.327, "optical_permittivity": 2.421}, "standard_errors_of_sampling": {"electron_barrier_ev": 0.246, "hole_barrier_ev": 0.25, "insulator_gap_ev": 0.235, "density_g_cm3": 0.036, "optical_permittivity": 0.031}, "partly_crystallised_but_counted_with_the_rest": {"stacks": "0 of 10", "cells_of_the_glass": "0 of 6"}, "definitions": "The barrier for holes is the channel's valence edge less the insulator's, and that for electrons is the insulator's conduction edge less the channel's. By our own rule, the glass's valence edge passes over one filled level for every 20 anions, which in oxides usually puts it 0.2 to 0.7 eV under the highest, and with nitrogen can put it further. Its conduction edge passes over up to as many empty levels that are spread over fewer than ten atoms.", "run_times": ["r²SCAN and HSE06 on the channel's crystal in our DFT code (4 atoms): 11 s on 16 vCPUs (Intel Xeon).", "melt, quench and vibrations of the glass with PET-MAD, 6 runs (116 atoms): 2,760 to 3,113 s each on 4 vCPUs (AMD EPYC).", "r²SCAN relaxation of the glass in our DFT code, 6 runs (116 atoms): 142 to 260 s each on 16 vCPUs (AMD EPYC).", "levels of the glass in our DFT code, once with HSE06 and twice with dielectric-dependent PBE0, 6 runs (116 atoms): 180 to 379 s each on 16 vCPUs (AMD EPYC, Intel Xeon).", "melt and quench of the insulator on the channel with PET-MAD, 10 runs (296 atoms): 544 to 1,704 s each on 16 vCPUs (AMD EPYC, Intel Xeon).", "r²SCAN relaxation of the stack in our DFT code, 10 runs (386 atoms): 368 to 1,121 s each on 16 vCPUs (AMD EPYC, Intel Xeon)."]}